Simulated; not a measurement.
{"formula": "SrCaGe4", "space_group": "F-43m", "property": "spin–orbit splittings at the band edges", "method": {"name": "r²SCAN with spin–orbit coupling", "program": "dft", "known_error": "In our tests on 11 semiconductors with no atom heavier than tellurium, r²SCAN's split-off energies were typically 5% under the measured ones (in Carrier and Wei, arXiv:cond-mat/0403409), while its gaps are usually too narrow, and its spin splittings have had only one test against measurement (Sakano et al., arXiv:1205.3005)."}, "notes": ["The bands, and so the gap, were made self-consistent with spin–orbit coupling, with no atom moved.", "Coordinates of k are in the reciprocal axes of the conventional cell."], "caution": "Some of these results are doubtful; see the notes after them.", "values": {"r²SCAN_gap_without_the_coupling_eV": 0.12, "r²SCAN_gap_with_the_coupling_eV": 0.12, "valence_top_at": "near k = (0.51, 0.49, 0.49)", "conduction_bottom_at": "near k = (1, 0.01, 0.01)", "valence_spin_splitting_meV": 34, "valence_spin_splitting_coefficient_α_eV_Å": 1.9, "conduction_spin_splitting_meV": 7, "conduction_spin_splitting_coefficient_α_eV_Å": 0.59}, "structure": {"cell": {"a": 8.231}, "sites": [["Sr", "4a", 0, 0, 0], ["Ca", "4c", 0.25, 0.25, 0.25], ["Ge", "16e", 0.6142, 0.6142, 0.6142]], "relaxed_in": "r²SCAN", "starting_structure": "a calculated one from the Alexandria database"}, "ground_state": {"method": "r²SCAN", "program": "dft", "energy_above_hull_meV_per_atom": 197, "magnetic_order": "none"}, "notes_on_the_results": {"notes": ["r²SCAN's gap with the coupling, 0.12 eV, is well under HSE06's with spin–orbit coupling, 0.26, which can make the spin splittings many times too large.", "Without the coupling, neither edge is a threefold level that lies clear of the other bands, so no split-off energy is given.", "Spins at the valence edge: the band's two branches lie 34 meV apart. The edge lies 0.010 Å⁻¹ from L, where time reversal makes them meet, and 9.2 meV higher than the band there. Near L they part by 2αk, with a linear coefficient α of 1.86 eV Å across [1 1 1] and next to nothing along it. The spins circle round the point at right angles to k, in Rashba's pattern. Their component along any one axis makes up at most 50% of their squared length, with each direction of k weighted by its splitting squared. The points that are equivalent to it, or nearly, have other axes, and over them all the share is 33%. Rashba's pattern makes up 100% of the spins' squared length, with the same weights.", "Spins at the conduction edge: the band's two branches lie 6.6 meV apart. The edge lies 0.006 Å⁻¹ from X, where time reversal makes them meet, and 1.4 meV lower than the band there. Near X they part by 2αk, with a linear coefficient α of 0.59 eV Å across [1 0 0] and next to nothing along it. The spins turn the opposite way to k as k goes round the point, in Dresselhaus's pattern. Their component along any one axis makes up at most 50% of their squared length, with each direction of k weighted by its splitting squared. The points that are equivalent to it, or nearly, have other axes, and over them all the share is 33%. Rashba's pattern makes up 0% of the spins' squared length, with the same weights.", "The remaining notes are on the crystal's structure and ground state.", "In r²SCAN, a gap as narrow as this crystal's is often half the real one, or less."]}, "run_times": {"this_property": ["r²SCAN+SOC single point with band energies (6 atoms, 5×5×5 k-mesh, with a search for the band edges over many further k-points): 8 s on 16 vCPUs (AMD EPYC)."]}}